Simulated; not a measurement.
{"formula": "InGaAs2", "space_group": "P-4m2", "property": "point defect", "of": {"defect": "Mg on In's site"}, "method": {"name": "HSE06 supercell at one k-point, with the atoms held where r²SCAN+rVV10 left them after a search in PBEsol, and corrected for its size", "program": "VASP 6.6.1, with our DFT code for the band gap and the permittivities, and pydefect 0.10.1 for the correction", "known_error": "Only two deep acceptors' levels were checked, which were 0.06 and 0.13 eV deeper than measured."}, "notes": ["Only the nearest neighbours are listed, so longer bonds may be left out.", "A shallow level's depth isn't the hybrid's own, since the model takes its mass and permittivity from the study in r²SCAN."], "caution": "The crystal's structure or ground state is in some doubt; see the notes after the results.", "values": {"host_band_gap_eV": 0.7, "stable_charges": [0, -1], "transition_levels": [{"charges": "0/-1", "above_valence_band_eV": 0.02, "below_conduction_band_eV": 0.68, "kind": "shallow acceptor"}]}, "structure": {"cell": {"a": 4.136, "c": 5.898}, "sites": [["In", "1a", 0, 0, 0], ["Ga", "1c", 0.5, 0.5, 0.5], ["As", "2g", 0, 0.5, 0.2702]], "relaxed_in": "r²SCAN+rVV10", "starting_structure": "a calculated one from the Materials Project"}, "ground_state": {"method": "r²SCAN+rVV10", "program": "our DFT code", "energy_above_hull_meV_per_atom": 23, "magnetic_order": "none"}, "notes_on_the_results": {"notes": ["Charges from +1 to −1 were calculated, in a supercell of 48 atoms whose images lie 11.0 Å apart. There, at one mean-value k-point, away from Γ, VASP relaxed six defect structures with PBEsol, and then, with r²SCAN+rVV10, the best at each charge that the defect held. A relaxation stops, often at its first step in the second functional, once it is predicted to gain under 4 meV more in the first or 8 meV in the second, and that gain is counted. One that runs out of steps may have up to 50 meV left. The size correction (after Kumagai and Oba) uses a static permittivity of 14.7 to 15.3 by axis. Across a direct gap of only 0.37 eV that permittivity may be too large, and so the correction too small.", "VASP then ran HSE06 on two of the defect's structures and on the perfect cell, with the atoms held. Those are the states that were stable in r²SCAN or might become so, and the hybrid hasn't tested any other charge. The valence-band top is the perfect cell's highest level, moved by r²SCAN's step from its k-point to the true top, and the gap of 0.7 eV is HSE06's by our DFT code.", "As the Fermi level rises through the gap, the defect's charge goes from 0 to −1. (0/−1) is shallow: no deeper state of its hole was found, and a hydrogen-like model with a calculated band mass of 0.38 free-electron masses binds it by roughly 0.023 eV. No positive state was found to be stable in the gap.", "Counting from the valence-band top, the study from r²SCAN+rVV10's energies, in the same gap, has (0/−1) shallow, about 0.023 eV from the valence-band top by a hydrogen-like model.", "At a charge of −1, it has 4 As at 2.55 Å, where In had 4 As at 2.61 Å.", "The remaining notes are on the crystal's structure and ground state.", "Another structure of this formula, one from Alexandria in space group I-42d, lies 15 meV per atom below the crystal.", "In r²SCAN+rVV10, a gap as narrow as this crystal's is often half the real one, or less."]}, "run_times": {"this_property": ["Our DFT code, r²SCAN single point, 2 runs (4 atoms): 5 s (96 k-points) and 10 s (392 k-points) on 4 vCPUs (AMD EPYC).", "Our DFT code, r²SCAN single point with band energies, 4 runs (4 atoms): from 6 s (216 k-points, bands at 3 k-points) to 14 s (216 k-points, bands at 138 k-points) on 4 vCPUs (AMD EPYC), summing to 34 s.", "Our DFT code, HSE06 single point with band energies (4 atoms, 245 k-points, bands at 1 k-point): 33 s on 16 vCPUs (AMD EPYC).", "Our DFT code, r²SCAN DFPT Γ-point phonons, permittivity and Born charges with their ground state (4 atoms, 392 k-points, further k-points of its own for the field's response): 38 s on 16 vCPUs (AMD EPYC).", "pydefect, finite-size charge corrections, 6 runs: 2 to 3 s each on 4 vCPUs, summing to 15 s.", "Its runs, timed or not, include those on the perfect crystal, and the semilocal search for the defect's structures."]}}